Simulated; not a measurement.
{"formula": "Cs2CdGe3S8", "space_group": "P2_12_12_1", "property": "the gap, split-off energies, and Rashba and valley splittings of an insulator", "method": {"name": "a study of the band edges with spin–orbit coupling, starting from the crystal as relaxed in r²SCAN+rVV10", "program": "dft", "settings": {"functional": "r2SCAN"}, "run_in": "r²SCAN with spin–orbit coupling", "as_run": ["The DFT code calculated the crystal again in r²SCAN with spin–orbit coupling, self-consistently and with no atom moved."], "in_general": "The DFT code finds the band edges self-consistently with spin–orbit coupling, on the ground state's structure. A Rashba or other linear coefficient is half the slope at which the spins' branches part, from where time reversal joins them. In r²SCAN, split-off energies lie typically 5% under the measurements in Carrier and Wei (arXiv:cond-mat/0403409). One giant Rashba splitting matches Sakano's photoemission (arXiv:1205.3005). The gaps are too narrow. The DFT code gives the levels and spins. Our own scripts take their differences and slopes, and take the crystal field out of a split-off energy by Hopfield's model."}, "notes": ["The DFT code calculated the crystal again in r²SCAN with spin–orbit coupling, self-consistently and with no atom moved."], "structure": {"cell": {"a": 7.422, "b": 12.317, "c": 17.122}, "sites": [["Cs", "4a", 0.2314, 0.1901, 0.3485], ["Cs", "4a", 0.2466, 0.1273, 0.9469], ["Cd", "4a", 0.026, 1, 0.6527], ["Ge", "4a", 0.0258, 0.5291, 0.3455], ["Ge", "4a", 0.2339, 0.5503, 0.6762], ["Ge", "4a", 0.2398, 0.5582, 0.017], ["S", "4a", 0.0025, 0.1216, 0.7713], ["S", "4a", 0.0056, 0.4186, 0.2383], ["S", "4a", 0.0088, 0.1201, 0.5319], ["S", "4a", 0.0095, 0.4094, 0.4477], ["S", "4a", 0.2137, 0.1309, 0.1506], ["S", "4a", 0.2153, 0.3744, 0.6377], ["S", "4a", 0.2317, 0.382, 0.0539], ["S", "4a", 0.2369, 0.3696, 0.8428]], "relaxed_in": "r²SCAN+rVV10", "starting_structure": "a measured one from the Crystallography Open Database"}, "values": {"band_gap_with_spin–orbit_coupling_in_r²SCAN_in_eV": 2.71, "split-off_energy_of_the_valence_edge_in_r²SCAN_in_eV": null, "spin_splitting_at_the_valence_edge_in_r²SCAN_in_meV": 8, "linear_coefficient_of_the_valence_edge's_spin_splitting_in_r²SCAN_in_eV_Å": null, "share_of_Rashba's_pattern_in_the_valence_edge's_spins_in_r²SCAN_in_%": null, "share_of_the_valence_edge's_spins_on_one_axis_in_r²SCAN_in_%": null, "overall_share_of_the_valence_edge's_spins_on_one_axis_in_r²SCAN_in_%": null, "split-off_energy_of_the_conduction_edge_in_r²SCAN_in_eV": null, "spin_splitting_at_the_conduction_edge_in_r²SCAN_in_meV": 0, "linear_coefficient_of_the_conduction_edge's_spin_splitting_in_r²SCAN_in_eV_Å": null, "share_of_Rashba's_pattern_in_the_conduction_edge's_spins_in_r²SCAN_in_%": null, "share_of_the_conduction_edge's_spins_on_one_axis_in_r²SCAN_in_%": null, "overall_share_of_the_conduction_edge's_spins_on_one_axis_in_r²SCAN_in_%": null, "valley_splitting_of_the_valence_edge_in_r²SCAN_in_meV": 0}, "notes_on_the_results": {"notes": ["Band gap with the coupling: 2.71 eV, direct, at a point near k = (0, 0.25, 0), against 2.72 eV without it. Here k is in the reciprocal axes of the conventional cell.", "Without the coupling, neither edge is a threefold level that lies clear of the other bands, so no split-off energy is given.", "Spins at the valence edge: the band's two branches lie 7.9 meV apart. The edge lies 0.128 Å⁻¹ from Γ, where time reversal makes them meet, and 10 meV higher than the band there. That is more than the splitting, so the edge has been moved by something else, and no linear coefficient describes it.", "Spins at the conduction edge: the band's two branches lie within 1 meV of each other. The edge lies 0.128 Å⁻¹ from Γ, where time reversal makes them meet, and 16 meV lower than the band there. That is more than the splitting, so the edge has been moved by something else, and no linear coefficient describes it."]}, "run_times": {"this_calculation": ["r²SCAN single point, 2 runs (56 atoms): 15 s (8 k-points) and 37 s (45 k-points) on 16 vCPUs (AMD EPYC).", "r²SCAN single point with band energies, 2 runs (56 atoms, 8 k-points): 45 s (bands at 15 k-points) and 48 s (bands at 28 k-points) on 16 vCPUs (AMD EPYC).", "r²SCAN+SOC single point with band energies (56 atoms, 8 k-points, with a search for the band edges over many further k-points): 11 min on 16 vCPUs (AMD EPYC).", "Together these used 3.7 vCPU-hours."]}}